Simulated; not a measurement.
{"formula": "Sr3LaMg4", "space_group": "P4/mmm", "property": "magnetic moments under pressure", "method": {"name": "r²SCAN, from cells of slightly less and more volume with the shape and atoms relaxed, at 0 K", "program": "dft", "known_error": "In our tests of r²SCAN on three strongly magnetic metals, the net moment's fall with pressure was within 12% of the measured one in two of them, but three times too small in YFe₂, and in 29 crystals whose d ln m/d ln V was 1 or more, another meta-GGA found no magnetic order in half, and typically differed by a factor of two in the rest."}, "caution": "The crystal's structure or ground state is in some doubt; see the notes after the results.", "structure": {"cell": {"a": 4.142, "c": 16.576}, "sites": [["Sr", "1a", 0, 0, 0], ["Sr", "2g", 0, 0, 0.2565], ["La", "1b", 0, 0, 0.5], ["Mg", "2h", 0.5, 0.5, 0.1265], ["Mg", "2h", 0.5, 0.5, 0.3875]], "relaxed_in": "r²SCAN", "starting_structure": "a calculated one from the Alexandria database"}, "values": {"log_moment_slope_with_log_volume": 1.38, "hydrostatic_bulk_modulus_GPa": 22.8}, "ground_state": {"method": "r²SCAN", "program": "dft", "energy_above_hull_meV_per_atom": 39, "magnetic_order": "ferromagnetic", "kind_of_order_is_decided_in_this_method": false}, "notes_on_the_results": {"notes": ["With 2% less and more volume (steps of 0.02 in ln V), and the shape and atoms relaxed, in the same magnetic order, the pressure changes by +0.47 and −0.44 GPa, which is a bulk modulus of 22.8 GPa. Each 1% of volume changes a by 0.30% and c by 0.39%.", "The integral of the spin density's size, which is 0.07 μB per atom, changes by −2.73% when squeezed and by +2.79% when stretched, so d ln m/d ln V is 1.38. The net moment changes by −0.018 and +0.015 μB per formula unit.", "The remaining notes are on the crystal's structure and ground state.", "The magnetic order is undecided, since the lowest states are too close to rank with confidence. DFT often gives a metal weak moments that the real one lacks, so this one's may not be real."]}, "run_times": {"this_property": ["r²SCAN relaxation in a fixed cell, 7 runs (8 atoms, 288 k-points, spin-polarised): from 15 s (1 step) to 31 s (3 steps) on 16 vCPUs (AMD EPYC), summing to 2.4 min."]}}